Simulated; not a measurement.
{"property": "adsorption energy beyond DFT", "adsorbate": "WF6", "adsorbate_name": "tungsten hexafluoride", "adsorbate_formula": "F6W", "surface": "α-quartz SiO₂(0001) with 9.7 geminal silanols per nm²", "series": ["Adsorption of compounds of W on α-quartz SiO₂(0001) with 9.7 geminal silanols per nm², changing the ligands", "Adsorption of WF6 on hydroxylated SiO₂, changing its form and face", "Adsorption of WF6 on α-quartz SiO₂(0001), changing how the surface is ended"], "definition": "The energy of the slab with one adsorbate, less those of the relaxed clean slab and the free adsorbate, so that a negative one means binding. It has no zero-point, thermal or spin–orbit term.", "slab": "The slab was cut from the bulk crystal, with five planes of Si. Its lowest layers are held at the bulk's places, and their cut bonds are capped with OH. Its top was annealed with the learned potential PET-MAD-S 1.6, and r²SCAN+rVV10 then chose among several forms. Its cell has 35 Si, 84 O and 28 H, and one adsorbate on one side, which is 0.70 per nm².", "structures": "A value beyond DFT is from single points on r²SCAN+rVV10's lattice and structures, and not at its own minimum. The structure with the adsorbate is the lowest found in which it stays whole, from poses that learned potentials proposed. No atom of it is within bonding distance of the surface, and it has no ordinary hydrogen bond.", "methods": {"RPA": "Exact exchange and the RPA's correlation on PBEsol's orbitals, with PAW, cutoffs of 570 eV for the orbitals and 200 eV for the response, and the DFT code's own corrections for that cutoff and for the mesh. It takes the whole slab, without spin, in a cell 26 Å high, with the Γ point, and the free adsorbate in a box. rSE adds renormalised single excitations.", "CCSD(T)-corrected": "The slab's value in RPA+rSE, plus CCSD(T)'s less RPA+rSE's on the slab's atoms that lie round the adsorbate, which are cut alike from the clean slab. With H on their 6 cut bonds they make a cluster of 3 separate pieces, H8O7Si3 and 2 × H2O. CCSD(T) is MP2, extrapolated from triple- and quadruple-zeta sets with half of the counterpoise correction, plus its difference from MP2 in the smaller set, with frozen cores, frozen natural orbitals and a tolerance of 1 meV. The sets are correlation-consistent, with diffuse functions on F and O, and core–valence ones on W, with a pseudopotential past Ni. The cluster's RPA is extrapolated like its MP2, and its functionals take the larger set.", "the functionals": "Plane-wave PAW DFT, with a dipole correction and Gaussian smearing of 0.01 eV, extrapolated to none. r²SCAN+rVV10 relaxed the slabs at a cutoff of 570 eV with the Γ point. rev-vdW-DF2, RPBE-D3, HSE06-D3 and ωB97M-V are self-consistent single points on those structures, at 510 eV (570 for ωB97M-V). D3 is the dftd3 library's, with zero damping for RPBE and Becke–Johnson damping for HSE06. The free adsorbate is in a box, at Γ. The DFT code's cutoffs are the middle of a smooth edge, and its single points have its search for lower electronic states. The slab's runs have no spin, and that with the adsorbate was tested for a magnetic state."}, "known_errors": {"beyond DFT": "This sort of face and adsorbate is unchecked against measurements. Against 14 measured energies of small molecules on hydroxylated silica, CCSD(T)-corrected erred by 0.43 eV (79%) on average, nearly all by binding too strongly, which missed our marks; r²SCAN+rVV10 erred by 0.51 eV (95%) in the same cases. All but one set a powder against the best site of one patch of glass, which is a hollow or a strained Si. In tests of convergence alone, a finer mesh or a higher response cutoff moved the RPA by 0.01 eV (1%) on average. A larger cluster moved the corrected value by 0.01 eV (1%). It also keeps the difference between RPA+rSE in plane waves and in Gaussians, which was 0.02 eV (2%) on average and 0.09 eV at most.", "the functionals": "Against 14 measured energies of small molecules on hydroxylated silica, r²SCAN+rVV10 failed our check. It missed them by 0.51 eV on average (95% of their mean), mostly binding too strongly, and changes between like cases by 0.30 eV (326%). The other methods' errors in the energies were 83% in rev-vdW-DF2, 78% in RPBE-D3, 101% in HSE06-D3 and 93% in ωB97M-V. All but one of those cases set a powder against the best site of a small patch of glass, which has deep hollows and strained Si. They leave out additions across a Si–O bond, by a rule made after the first results. On quartz, the one crystal, r²SCAN+rVV10's error was 5%. None of those adsorbates had F or W. In 76 adsorptions of molecules on silicon and, less often, its oxide and nitride, mostly weak ones, the mean differences from our values corrected to CCSD(T) were 8% (0.05 eV) for r²SCAN+rVV10, 10% for rev-vdW-DF2, 12% for ωB97M-V, 15% for RPBE-D3 and 17% for HSE06-D3. In 70 random cases, two searches that were at least as thorough as this one differed by over 0.05 eV in five (by up to 1.2 eV, or about 50%), and in a sixth only one of them found a minimum with the molecule whole. So a lower structure is missed in a few per cent or more. In 25 cases, 1.3 to 2 times the area moved the energy by 0.02 eV on average (1%), and 0.19 at most. In 27 cases on nine crystalline faces, a slab half as thick again moved it by 0.01 eV on average (1%) and 0.08 at most, but on rutile TiO₂(110) the thickness moved it by up to 0.3 eV (12%)."}, "adsorption_energy_eV": {"CCSD(T)-corrected": -0.26, "RPA+rSE": -0.31, "RPA": -0.23, "r²SCAN+rVV10": -0.34, "rev-vdW-DF2": -0.23, "RPBE-D3": -0.27, "HSE06-D3": -0.33, "ωB97M-V": -0.31}, "agreement": "All the methods agree on the sign.", "parts_of_RPA+rSE_eV": {"without_correlation": 0.23, "RPA_correlation": -0.46, "single_excitations": -0.08}, "the_cluster": {"adsorption_energy_on_it_alone_eV": {"r²SCAN+rVV10": -0.28, "ωB97M-V": -0.24, "Hartree–Fock": 0.12, "MP2": -0.2, "RPA": -0.18, "RPA+rSE": -0.28, "CCSD(T)": -0.23}, "the_slab's_CCSD(T)_value_with_r²SCAN+rVV10_in_place_of_RPA+rSE_eV": -0.29, "whole_counterpoise_correction_of_extrapolated_MP2_eV": 0.026, "largest_T1_diagnostic": 0.022, "structure": {"about": "In Å, with z along the outward normal. The cluster's last 6 H are its caps.", "adsorbate": ["W 0.00 0.00 0.00", "F 0.52 0.02 -1.77", "F -0.50 -0.02 1.77", "F -1.48 1.00 -0.42", "F 0.96 1.54 0.28", "F -0.95 -1.54 -0.29", "F 1.49 -1.00 0.41"], "cluster": ["Si 0.50 0.35 -5.85", "O 1.57 1.44 -5.33", "O -2.12 -1.75 -5.33", "O 0.05 -0.50 -4.56", "Si -1.19 -1.39 -4.05", "Si 2.48 1.80 -4.04", "O -2.12 -0.49 -3.04", "O 2.47 -2.08 -3.03", "O 1.55 2.70 -3.03", "H -3.07 -0.68 -3.05", "H 1.52 -2.26 -3.05", "H 0.60 2.50 -3.05", "O -1.37 2.15 -3.33", "O 3.22 0.56 -3.32", "O -0.46 -2.63 -3.32", "H -1.78 1.28 -3.14", "H 2.80 -0.30 -3.12", "H -0.86 -3.50 -3.13", "H 1.15 -0.51 -6.88", "H -0.69 0.98 -6.46", "H -2.75 -2.40 -5.64", "H 3.62 2.63 -4.49", "H 3.02 -2.60 -3.62", "H -1.81 2.89 -3.75"]}}, "run_times": ["r²SCAN+rVV10 and ωB97M-V on capped clusters or the free adsorbate, in a quadruple-zeta basis, in the DFT code (31 atoms): 10 s on one H200.", "r²SCAN+rVV10 and ωB97M-V on capped clusters or the free adsorbate, in a quadruple-zeta basis, in the DFT code (7 atoms): 15 s on 16 vCPUs (AMD EPYC).", "MP2 on capped clusters or the adsorbate, in triple- and quadruple-zeta bases, in the DFT code (31 atoms): 70 s on one H200.", "MP2 on capped clusters or the adsorbate, in triple- and quadruple-zeta bases, in the DFT code (7 atoms): 20 s on 16 vCPUs (AMD EPYC).", "the RPA on PBEsol's orbitals, for capped clusters or the adsorbate, in triple- and quadruple-zeta bases, in the DFT code (31 atoms): 79 s on one H200.", "the RPA on PBEsol's orbitals, for capped clusters or the adsorbate, in triple- and quadruple-zeta bases, in the DFT code (7 atoms): 26 s on 16 vCPUs (Intel Xeon).", "CCSD(T) on capped clusters or the free adsorbate, in a triple-zeta basis, in the DFT code (31 atoms): 33 s on one H200.", "CCSD(T) on capped clusters or the free adsorbate, in a triple-zeta basis, in the DFT code (7 atoms): 61 s on 16 vCPUs (Intel Xeon).", "the RPA on PBEsol's orbitals, in the DFT code, 2 runs (147 to 154 atoms): 85 to 90 s each on one H200.", "the RPA on PBEsol's orbitals, for the free adsorbate, in the DFT code (7 atoms): 30 s on one H200."]}